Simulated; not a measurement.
{"formula": "Sr3ZnPdO6", "space_group": "R-3c", "property": "point defect", "of": {"defect": "interstitial H"}, "method": {"name": "r²SCAN supercell at one k-point, searched from several starting structures in PBEsol, corrected for its size, and set against HSE06's band edges", "program": "VASP 6.6.1, with our DFT code for the band edges and the permittivity, and pydefect 0.10.1 for the correction"}, "notes": ["Charges from +1 to −1 were calculated, in a supercell of 66 atoms whose images lie 9.6 Å apart. There, at one mean-value k-point, away from Γ, VASP relaxed eleven defect structures with PBEsol, and then, with r²SCAN, the best at each charge that the defect held. A relaxation stops, often at its first step in the second functional, once it is predicted to gain under 4 meV more in the first or 8 meV in the second, and that gain is counted. One that runs out of steps may have up to 50 meV left. The size correction (after Kumagai and Oba) uses a static permittivity of 13.1 to 14.1 by axis.", "The remaining notes are on the crystal's structure and ground state.", "The gap of an oxide of Zn, Cd, In or tetravalent Sn in r²SCAN is often half the real one."], "caution": "Some of these results are doubtful; see the notes after them.", "values": {"host_band_gap_eV": 3.83, "stable_charges": [1, 0, -1], "transition_levels": [{"charges": "+1/0", "above_valence_band_eV": 2.47, "below_conduction_band_eV": 1.36}, {"charges": "0/-1", "above_valence_band_eV": 3.0, "below_conduction_band_eV": 0.83}], "formation_energy_with_fermi_level_at_valence_band_top_eV": {"+1": -0.75, "0": 1.72, "-1": 4.71}, "formation_energy_with_fermi_level_in_mid_gap_eV": 1.16, "growth_for_these_energies": {"favours_the_defect": "most", "chemical_potentials_from_elements_at_0_K_eV": {"H": -1.3}, "in_equilibrium_with": ["solid ZnO from the Materials Project", "solid Sr(OH)₂ from the Materials Project", "solid Sr₂PdO₃ from the Materials Project"]}, "unpaired_electrons": {"+1": 0, "0": 1, "-1": 0}, "capture_of_a_carrier": {"charge_before": 0, "captures": "hole", "zero_phonon_line_eV": 2.47, "relaxation_energy_eV": 1.1, "mean_phonon_energy_meV": 53, "huang_rhys_factor": 20.6, "classical_barrier_to_nonradiative_capture_eV": 0.43, "emission_peak_if_radiative_eV": 1.37, "emission_width_at_300_K_eV": 0.65}}, "structure": {"cell": {"a": 9.607, "c": 11.12}, "sites": [["Sr", "18e", 0.3658, 0, 0.25], ["Zn", "6a", 0, 0, 0.25], ["Pd", "6b", 0, 0, 0], ["O", "36f", 0.0211, 0.1731, 0.3871]], "relaxed_in": "r²SCAN", "starting_structure": "a guess, made by putting other elements into another crystal's structure, and relaxing or resizing it with learned potentials"}, "ground_state": {"method": "r²SCAN", "program": "our DFT code", "energy_above_hull_meV_per_atom": 0, "magnetic_order": "none"}, "notes_on_the_results": {"notes": ["Aligned by the mean electrostatic potential, HSE06's valence-band top lies 0.95 eV below r²SCAN's, and its conduction-band bottom 0.44 eV above r²SCAN's, whose gap is 2.43 eV with the supercell's settings. Unless it is said below, a deep level stays put while those edges move, so its depth changes by that edge's shift.", "At a charge of +1, it has 1 O at 0.98 Å. At a charge of 0, with one unpaired electron and 58% of the atoms' spin on one Pd, it has 1 O at 0.98 Å. At a charge of −1, it has 1 O at 1.02 Å, and one O atom has moved 1.0 Å away from it.", "From H₂ gas at 1000 K and 1 bar, whatever else that would form, H⁺ costs −1.34 eV with the Fermi level at the valence-band top.", "At a charge of 0 the defect can capture a hole from the valence-band top, which frees 2.47 eV. The atoms then move, by 2.8 amu^½ Å in mass-weighted distance, and give 1.10 eV to phonons, so the emission peaks at 1.37 eV. Of that relaxation, 0.23 eV is the correction for the cell's size, mostly for the ions' polarisation beyond it. The motion and its forces are only those within the cell. By the forces that set off that motion, the phonons' mean energy is 53 meV, and so the Huang–Rhys factor is 21. That makes the band 0.57 eV wide at half its height in the cold, and 0.65 eV at 300 K. The two states' parabolas cross 0.43 eV up, which is the classical barrier to capture without light. Any error in HSE06's gap passes into these energies. Stiff modes rule the phonons' mean energy, so the Huang–Rhys factor is a lower bound. The hole is taken from its band's edge, though by this method it first traps itself in this crystal, by perhaps 0.23 eV, which would lower the zero-phonon line by as much. In our tests in GaN, this method's emission peaks were 0.15 to 0.9 eV too low.", "H is bonded at −1 as it is at +1, so it isn't a hydride there, and the two electrons are on the host.", "H₂ and O₂ are taken as no richer than at 1000 K and 1 bar, and all else is at 0 K. Steam and hydrogen's other gaseous compounds are counted only as solids at 0 K, so in a crystal that hydrogen reduces easily the true formation energy is higher. With the Fermi level less than 0.75 eV above the valence-band top its energy is below zero, so it would form until it had pushed the Fermi level back.", "By this method, the last electron at a charge of −1 is bound hardly more deeply, if at all, than one that traps itself in the perfect crystal, which gains 0.93 eV with its self-interaction avoided. So it may belong or pass to the host, and that charge may not be stable. Only its likeliest places were calculated, so a lower one may have been missed. Only the nearest neighbours are listed, so longer bonds may be left out. In such a compound of Pd, HSE06's gap may be too wide as well as too narrow, and the levels' depths err with it. The edges' error also passes into the formation energies of charged states, and of those with a shallow or localised carrier."], "on_the_method": {"known_error": "This sort of defect wasn't checked systematically, but donors' levels deeper than 0.1 eV were 0.4 eV from measured ones on average, and anion vacancies' 0.6 eV; formation energies were 0.5 eV off for Schottky and Frenkel pairs, nearly all in halides, and a like calculation of neutral oxygen vacancies was 0.8 eV off."}}, "run_times": {"this_property": ["Our DFT code, r²SCAN single point (22 atoms, 32 k-points): 18 s on 4 vCPUs (Intel Xeon).", "Our DFT code, HSE06 single point with band energies (22 atoms, 32 k-points, bands at 1 k-point): 82 s on 16 vCPUs (Intel Xeon).", "Our DFT code, r²SCAN single point with band energies (22 atoms, 80 k-points, bands at 4 k-points): 24 s on 4 vCPUs (Intel Xeon).", "Our DFT code, r²SCAN DFPT Γ-point phonons, permittivity and Born charges with their ground state (22 atoms, 54 k-points, further k-points of its own for the field's response): 45 s on 16 vCPUs (AMD EPYC).", "pydefect, finite-size charge corrections, 13 runs: 2 to 4 s each on 4 vCPUs (AMD EPYC), summing to 40 s.", "Its runs, timed or not, include those on the perfect crystal, and any on an element, but not those behind its hull of competing phases."]}}